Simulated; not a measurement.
{"fragment": "COOH", "formula": "CHO2", "covered_by": "(MeCp)*, 3 in the cell, or 1.6 a nm²", "abbreviations": {"MeCp": "methylcyclopentadienyl, C6H7"}, "face": "Ir(211)", "about": "Part of a network of reactions for the thermal atomic layer deposition of Ir on itself. The slab was cut from the crystal at rev-vdW-DF2's lattice (a = 3.859 Å), and is 8.5 Å thick, with its lowest 50% of atoms held. It has (111) terraces three atoms wide, between (100) steps. In rev-vdW-DF2's tests of this slab with Cl, CO and an adatom, a finer k-mesh than the energies' moved an energy of adsorption by up to 0.008 eV (0.4%), a wider cell (where the site was the same) by 0.009 eV (0.5%), and more held layers by 0.02 eV (1.2%), where the percentages are of those energies' mean size.", "method": "Plane-wave PAW DFT in our DFT code. rev-vdW-DF2 made the structures and vibrations, from starts that learned potentials proposed, and r²SCAN+rVV10, optB88-vdW and RPBE are single points on those structures. optB88-vdW is close kin to rev-vdW-DF2, so their agreement shows little. RPBE has no dispersion, so it binds large fragments too weakly, to the slab and to each other. A star marks what is adsorbed. Energies are electronic, with no zero-point energy unless they say so. PET-MAD ran with D3 dispersion. The slab is Ir120, with its lowest 60 atoms held, in a cell of 1.82 nm² by 25 Å, with a dipole correction. Its k-mesh is 2×2 shifted for structures and 2×2 shifted for energies, which are extrapolated from a Gaussian smearing of 0.2 eV. Each energy had a search for lower electronic states. rev-vdW-DF2's also tested for a magnet, and the other methods have spin only where it found one. In a bond or a structure the slab's atoms are marked (s) and the layer's (l), and z is from the slab's highest atom under the layer alone. Atoms count as bonded within 1.22 times the sum of their covalent radii plus 0.1 Å, and hollows of different stacking aren't told apart. Wavenumbers are with the slab held still, so by the reduced mass the stretch of a bond to one of its atoms is too low, by up to about half where that atom is much the lighter. The layer is held still too, so the stretch of a heavy atom's bond to one of its light atoms can be several times too low. The layer's copies are spectators, and whatever the equation names is added to them. Every structure has that same count, which stay whole on the slab but are arranged anew, and its energy is taken against the layer alone, as its own search arranged it, which needn't be the lowest way. What is added can squeeze the spectators into the rest of a small cell, which can cost more than on a wide face at this coverage. Only a metal atom that is added, bare or in a complex, may bond to spectators, and not if one of its ligands is their like. Any other bond to one counts as another species, and so as another step. Whether such a layer would form, or last at a process's temperature, isn't tested here.", "the_layer_alone_in_rev-vdW-DF2": {"copies_by_their_bonds": {"C to 1 Ir (×5)": 2, "C to 1 Ir (×4)": 1}}, "known_errors": ["Against 9 binding energies of H, O and small molecules on Ru, Rh and Ir, derived from measurements, the mean absolute error was 0.33 eV (29% of the mean size) in rev-vdW-DF2, 0.49 (43%) in r²SCAN+rVV10, 0.33 (29%) in optB88-vdW and 0.29 (25%) in RPBE. In rev-vdW-DF2, all of them were too strong. RPBE's error is mostly that of NH₃ and two alkanes, which it binds too weakly or not at all. In rev-vdW-DF2, 7 differences between them of over 0.2 eV (0.61 on average) were 25% off, and 100% had the right sign. So rev-vdW-DF2 missed our pass mark (0.2 eV and 25%, with differences under 50% off and 85% right in sign). Trends between faces are barely tested. No measured case had a halogen, a precursor or a large ligand, or was on Mo or a compound.", "That check is of clean faces. Among spectators only two values were checked, water's binding among O on Ru and CO's barrier to burning among O on Rh (with 0.44 of a layer, against the measured 0.5), and the mean absolute error was 0.18 eV (20% of the mean size) in rev-vdW-DF2, 0.33 (37%) in r²SCAN+rVV10, 0.18 (21%) in optB88-vdW and 0.27 (30%) in RPBE. These are too few for a pass.", "A lower arrangement may exist. A fragment that is no step's reactant has seldom had such a start.", "Of 161 random states and tops on covered faces, a search twice as long from another seed found one lower by over 0.1 eV for 29 (18%), by 1.12 eV at most, and only a higher one for 25. It found one for 1 of the 2 that had none.", "In 14 random cases with no spin in the narrower cells, VASP's r²SCAN+rVV10 gave the saddles' heights over their two ends within 0.008 eV of this program's on average (1.0% of their mean size), and 0.04 eV at worst."], "search": "The learned potential PET-MAD relaxed 66 starts, and then 32 changes to the lowest. Some were set aside, as it bonded to a spectator (7 starts); it broke up (1 start); a spectator broke up (1 start). Another learned potential relaxed the lowest again. DFT relaxed 4 of the proposed structures.", "reaction": "2 H2O(g) + CH4(g) → COOH* + 3.5 H2(g)", "its_energy_eV": {"covered": {"rev-vdW-DF2": 0.6, "r²SCAN+rVV10": 0.64, "optB88-vdW": 0.53, "RPBE": 1.41, "range": "0.88 eV, 111% of their mean size (0.11 eV without RPBE)", "signs": "agree"}, "clean": {"rev-vdW-DF2": 0.61, "r²SCAN+rVV10": 0.66, "optB88-vdW": 0.56, "RPBE": 1.33}}, "rise_from_the_clean_face_eV": {"rev-vdW-DF2": -0.01, "r²SCAN+rVV10": -0.01, "optB88-vdW": -0.03, "RPBE": 0.08, "range": "0.11 eV, of values near zero (0.02 eV without RPBE)", "signs": "too near zero to tell"}, "in_rev-vdW-DF2": {"bonded": "O to 1 Ir; C to 1 Ir", "bonded_on_the_clean_face": "O to 1 Ir; C to 1 Ir", "bonds_to_the_slab_Å": {"O1–Ir(s)": [2.15], "C2–Ir(s)": [1.97]}, "own_bonds_Å": {"O1–C2": 1.28, "C2–O3": 1.35, "O3–H4": 0.98}, "bader_charge_e": -0.42, "bader_charges_e": {"O1": -1.09, "C2": 1.19, "O3": -1.08, "H4": 0.55}, "work_function_eV": {"the_layer_alone": 4.12, "with_it": 4.0}, "wavenumbers_cm-1": "48 120 166 287 377 464 631 685 1075 1247 1369 3504", "to_the_nearest_spectators_Å": ["O3–H(l) 2.79", "C2–C(l) 3.84", "O1–H(l) 5.62"], "structure_Å": "O1 0.00 0.00 1.96; C2 0.27 -1.24 1.78; O3 0.55 -1.94 2.90; H4 0.50 -1.31 3.65; Ir(s) -0.26 0.69 -0.05; Ir(s) 0.28 -1.99 -0.04; H(l) -0.83 -4.24 2.12; C(l) -3.55 -1.37 2.21; H(l) 4.37 3.53 2.11"}, "notes": ["Some of the clean face's values are from a cell of another width."], "run_times": ["a search for a fragment's layers with the learned potential PET-MAD (224 atoms): 5,634 s on 16 vCPUs (AMD EPYC).", "anneals by molecular dynamics, and relaxations with a learned potential, and not DFT (159 atoms): 67 s on one shared H100.", "relaxations with a learned potential, and not DFT, 2 runs (159 to 163 atoms): 1 to 3 s each on one shared H100.", "rev-vdW-DF2 relaxation of a slab in our DFT code, 8 runs (159 to 163 atoms): 487 to 920 s each on 16 vCPUs (AMD EPYC, Intel Xeon).", "rev-vdW-DF2 single point on a slab in our DFT code, with a search for lower electronic states, 4 runs (159 to 163 atoms): 77 to 697 s each on 16 vCPUs (AMD EPYC, Intel Xeon).", "a search for a fragment's poses with the learned potential PET-MAD (124 atoms): 957 s on 16 vCPUs (Intel Xeon).", "a search for a fragment's poses among spectators with the learned potential PET-MAD (163 atoms): 581 s on 16 vCPUs (AMD EPYC).", "r²SCAN+rVV10 single point on a slab in our DFT code, with a search for lower electronic states, 2 runs (159 to 163 atoms): 339 to 342 s each on 16 vCPUs (AMD EPYC).", "optB88-vdW single point on a slab in our DFT code, with a search for lower electronic states, 2 runs (159 to 163 atoms): 87 to 210 s each on 16 vCPUs (AMD EPYC, Intel Xeon).", "RPBE single point on a slab in our DFT code, with a search for lower electronic states, 2 runs (159 to 163 atoms): 82 to 94 s each on 16 vCPUs (AMD EPYC).", "rev-vdW-DF2 force constants of an adsorbate by finite differences in our DFT code (163 atoms): 3,130 s on 16 vCPUs (Intel Xeon)."]}